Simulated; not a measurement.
{"material": "amorphous Ta₅₂Ni₄₈", "family": "amorphous metals", "design": {"base": "Ta", "second": "Ni", "second_percent": 48, "third": null, "third_percent": 0, "fourth": null, "fourth_percent": 0}, "nominal_atomic_percent": {"Ni": 48.0, "Ta": 52.0}, "method": "One cell of this glass, which learned potentials quenched from the melt and DFT then relaxed. One cell's values scatter about the glass's. So fast a quench leaves more disorder than a real glass has, and the composition may really crystallise or unmix. VASP then calculated the cells in r²SCAN at one k-point, without spin. A cell counts as relaxed if no force is over 0.15 eV/Å. For the moduli, our DFT code relaxed the atoms of this cell further, to a tolerance of 0.01 eV/Å, in r²SCAN at one k-point, at VASP's volume and with spin treated as in VASP. No atom moved by more than 0.07 Å. Our DFT code then relaxed the atoms again under each of six strains, at ±1%. A cell gives no moduli if an atom then moves by over 0.15 Å. One k-point is coarse for a metal, so a finer mesh could move the moduli either way. The moduli are Voigt's averages, an upper bound. Neighbours are counted within the mean of their solid-angle shells, and their means are over the atoms. The mean bond length averages each kind of bond's median. The formation energy is from the elements' crystals and molecules, whose runs had their own cutoff and k-meshes, with no correction.", "check_against_measurements": {"summary": "Against measurements on amorphous metals, this method's mean error, and its root-mean-square error in a change, were: density 3% high and 9% (31 cases); Young's modulus 9% low and 17% (58 cases, and 2 with no value). Over amorphous materials of all sorts, they were 1% high and 2% for 50 bond lengths, and 1% high and 13% for 53 coordination numbers. No formation energy or thermal conductivity was compared. Magnetisations were compared almost only for alloys rich in Fe, Co and Ni. The spins start parallel, so a dilute alloy can keep a moment here and really be no ferromagnet, as Co₄₅Y₅₅ did, with 0.12 T. Moduli for which DFT relaxed the atoms under strain, as here, weren't compared with measurements. In those that were, a learned potential proposed how the atoms shift, which relaxes them less fully, and so gives stiffer values. So this record's method is probably further below measured moduli, on average, than that comparison shows.", "properties": {"density": {"bar": "missed, with an error in a change of 9%, against a bar of 5.5% and 80% for predicting no change", "least_change_taken_as_resolved": "10%"}, "Young's modulus": {"bar": "unchecked", "least_change_taken_as_resolved": "22%"}}}, "atoms_in_the_cell": {"Ni": 48, "Ta": 52}, "density_g_per_cm3": 14.027, "youngs_modulus_gpa": 139.903, "mean_coordination": 12.48, "mean_bond_length_angstrom": 2.758, "formation_energy_ev_per_atom": -0.109, "bulk_modulus_gpa": 214.412, "shear_modulus_gpa": 50.28, "failures": [], "structure_from_the_learned_potential": {"cubic_cell_side_angstrom": 11.316, "positions_angstrom": {"Ni": [[1.097, 2.31, 9.366], [10.684, 2.843, 11.095], [2.074, 6.638, 0.712], [8.967, 3.196, 1.623], [6.869, 4.31, 0.826], [3.141, 7.321, 3.12], [3.2, 4.044, 9.388], [4.259, 7.706, 7.684], [4.909, 2.788, 1.605], [5.208, 3.469, 7.775], [10.851, 1.715, 4.683], [2.843, 2.248, 2.956], [8.343, 10.266, 1.371], [1.195, 9.912, 6.351], [6.9, 10.498, 3.315], [9.591, 0.918, 0.709], [2.65, 5.242, 5.31], [3.298, 10.723, 10.662], [8.261, 2.692, 10.652], [10.46, 10.706, 7.382], [1.358, 6.002, 3.416], [10.272, 6.655, 3.794], [7.367, 9.093, 10.684], [10.617, 10.619, 4.925], [7.229, 1.48, 4.369], [4.992, 5.857, 9.354], [4.611, 7.782, 1.353], [1.108, 11.141, 8.942], [6.986, 7.994, 4.387], [6.992, 5.647, 4.664], [5.703, 6.139, 2.568], [10.464, 3.639, 6.191], [5.052, 4.46, 5.468], [11.172, 6.896, 10.642], [5.05, 8.932, 3.359], [7.574, 0.197, 10.577], [6.344, 8.151, 8.74], [0.204, 5.789, 5.58], [0.364, 7.762, 1.89], [1.945, 4.218, 1.688], [7.022, 8.283, 1.947], [5.123, 1.046, 10.889], [3.651, 0.52, 1.505], [4.998, 2.383, 4.169], [7.765, 8.132, 6.653], [3.145, 9.284, 4.763], [3.722, 5.382, 7.332], [8.075, 10.364, 5.475]], "Ta": [[1.057, 3.606, 4.352], [9.993, 0.987, 9.328], [7.17, 1.8, 8.657], [4.607, 6.971, 4.984], [3.481, 1.511, 8.664], [5.628, 9.388, 6.18], [6.743, 6.689, 11.205], [6.724, 3.696, 3.237], [8.269, 5.975, 2.463], [8.975, 5.824, 6.139], [11.101, 10.282, 1.991], [9.119, 8.875, 3.546], [6.189, 6.191, 7.072], [7.339, 3.508, 6.262], [9.042, 1.271, 6.442], [1.555, 0.317, 3.985], [5.425, 10.619, 9.001], [7.558, 4.874, 8.895], [5.942, 0.863, 6.453], [0.163, 2.205, 2.052], [1.476, 4.183, 7.458], [1.358, 8.908, 11.03], [9.161, 0.586, 3.319], [8.038, 10.273, 8.081], [11.019, 5.24, 1.788], [3.805, 4.57, 3.254], [2.848, 9.476, 8.462], [5.612, 10.201, 0.926], [9.457, 3.703, 3.952], [0.915, 4.616, 10.492], [1.045, 0.443, 0.047], [10.901, 5.965, 8.212], [10.166, 8.348, 6.231], [9.382, 7.819, 0.802], [8.778, 7.485, 9.054], [9.207, 5.069, 11.032], [4.089, 5.34, 0.414], [3.331, 11.189, 6.381], [7.048, 1.432, 1.383], [0.836, 8.558, 4.134], [2.718, 9.604, 2.038], [5.485, 3.366, 10.323], [9.931, 3.414, 8.506], [4.624, 0.049, 3.755], [0.809, 1.397, 6.86], [2.34, 6.618, 9.22], [0.155, 8.684, 8.586], [1.861, 7.348, 6.533], [3.333, 2.662, 5.93], [9.84, 10.014, 10.581], [4.324, 8.213, 10.413], [2.865, 2.51, 0.165]]}}, "structure_relaxed_by_dft": {"cubic_cell_side_angstrom": 11.312, "positions_angstrom": {"Ni": [[1.163, 2.297, 9.432], [10.72, 2.896, 11.172], [1.99, 6.526, 0.664], [8.882, 3.222, 1.626], [6.804, 4.374, 0.776], [3.192, 7.278, 2.978], [3.189, 4.092, 9.346], [4.219, 8.016, 7.465], [4.877, 2.847, 1.533], [5.194, 3.54, 7.734], [10.877, 1.704, 4.763], [2.745, 2.169, 2.853], [8.334, 10.259, 1.382], [1.192, 9.915, 6.289], [6.896, 10.536, 3.342], [9.564, 0.951, 0.766], [2.65, 5.231, 5.329], [3.33, 10.719, 10.704], [8.265, 2.695, 10.658], [10.539, 10.719, 7.444], [1.379, 6.004, 3.382], [10.212, 6.635, 3.785], [7.392, 9.118, 10.646], [10.603, 10.609, 4.924], [7.244, 1.584, 4.372], [4.967, 5.844, 9.371], [4.654, 7.83, 1.274], [1.006, 11.132, 9.245], [7.068, 7.931, 4.407], [6.98, 5.645, 4.669], [5.659, 6.157, 2.552], [10.485, 3.623, 6.206], [5.035, 4.384, 5.402], [11.137, 6.943, 10.654], [5.103, 8.876, 3.361], [7.6, 0.202, 10.57], [6.341, 8.039, 8.735], [0.197, 5.812, 5.548], [0.382, 7.747, 1.879], [1.873, 4.175, 1.636], [7.023, 8.285, 1.972], [5.138, 1.027, 10.82], [3.8, 0.541, 1.478], [4.969, 2.303, 4.004], [7.817, 8.138, 6.709], [3.176, 9.137, 4.799], [3.725, 5.555, 7.338], [8.081, 10.366, 5.468]], "Ta": [[1.044, 3.642, 4.351], [10.052, 1.012, 9.443], [7.176, 1.787, 8.681], [4.569, 6.881, 4.941], [3.54, 1.526, 8.592], [5.784, 9.369, 6.073], [6.762, 6.761, 11.186], [6.687, 3.729, 3.226], [8.24, 5.969, 2.427], [8.943, 5.81, 6.171], [11.06, 10.288, 2.037], [9.126, 8.904, 3.518], [6.129, 6.18, 7.047], [7.367, 3.49, 6.277], [9.083, 1.228, 6.499], [1.55, 0.245, 4.02], [5.429, 10.61, 8.908], [7.505, 4.885, 8.873], [5.948, 0.878, 6.439], [11.303, 2.25, 2.157], [1.532, 4.147, 7.405], [1.403, 8.913, 11.082], [9.118, 0.612, 3.348], [8.102, 10.246, 8.128], [10.998, 5.234, 1.809], [3.708, 4.493, 3.209], [2.699, 9.569, 8.514], [5.613, 10.177, 0.899], [9.427, 3.749, 4.007], [0.879, 4.644, 10.411], [1.159, 0.444, 0.375], [10.894, 5.921, 8.195], [10.178, 8.37, 6.205], [9.364, 7.819, 0.81], [8.829, 7.481, 9.07], [9.173, 5.077, 11.038], [4.085, 5.361, 0.437], [3.43, 11.071, 6.378], [6.981, 1.388, 1.435], [0.858, 8.487, 4.123], [2.771, 9.639, 2.085], [5.472, 3.339, 10.259], [9.878, 3.4, 8.497], [4.585, 11.274, 3.771], [0.895, 1.317, 6.938], [2.326, 6.682, 9.238], [0.125, 8.652, 8.613], [1.841, 7.374, 6.562], [3.307, 2.527, 5.791], [9.854, 10.006, 10.621], [4.346, 8.229, 10.312], [2.867, 2.538, 0.084]]}}, "run_times": ["tight r²SCAN relaxation in our DFT code, 6 runs (100 atoms): 61 to 149 s each on 16 vCPUs (AMD EPYC, Intel Xeon).", "r²SCAN relaxations in our DFT code at a strain of each sign, 27 runs (100 atoms): 101 to 343 s each on 16 vCPUs (AMD EPYC, Intel Xeon)."]}